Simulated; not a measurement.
{"material": "Fm-3m ZrO₂(110), distorted by relaxation, on I4/mmm WSi₂(101)", "what": "A dielectric film's permittivity, and the inverse capacitance of its ideal interface, calculated in r²SCAN+rVV10", "check_against_measurements": "The interface capacitance from this method failed its check against measurements, so it is only an ideal, abrupt interface's and shouldn't be taken for a real device's. On six measured capacitors it did worse than guessing, being about 60 m²/F too low for two of amorphous Al₂O₃, for which sapphire stood in, and from 7 too low to 9 too high for the others. The permittivities were far better than guessing, but also missed the bars that were set beforehand: the static one through a few crystals with soft modes, and the electronic one narrowly.", "cell": {"method": "Both lattices are from r²SCAN+rVV10 in VASP, and the electrode is strained to fit the film. This is the pair's smallest fit, whose faces needn't be those that would grow. The learned potential PET-MAD, with D3's dispersion, relaxed 32 placings and chose the endings and how the two lie. r²SCAN+rVV10 in our DFT code then relaxed the stack to 0.01 eV/Å, within any symmetry that it nearly had, and with the electrode's last 3 Å held where that potential left it. The DFT runs have no spin. It wasn't searched for unstable modes, and nothing tests whether the two would react.", "film": {"bulk_lattice_lengths_A": [5.081, 5.081, 5.081], "atoms": 108, "thickness_between_outer_atoms_A": 20.8, "plane_at_the_interface_before_relaxing": "3 Zr and 6 O"}, "electrode": {"bulk_lattice_lengths_A": [3.204, 3.204, 7.795], "atoms": 48, "thickness_between_outer_atoms_A": 10.8, "plane_at_the_interface_before_relaxing": "4 Si", "strain_in_the_plane": "+4.4% and −2.9%"}, "shortest_distance_across": "1.66 Å, from the electrode's Si to the film's O"}, "warnings": ["Some of these results are doubtful; see the notes after them."], "with_frozen_ions": {"method": "r²SCAN+rVV10, with electrons and then holes drawn in by a charged sheet over the film. The ions are frozen.", "program": "our DFT code", "no_value": "The gate changed the filling of the film's own levels by more than our limit, which is 2% of the added carriers, with both electrons and holes. That says nothing of a real stack's leakage, since this functional's gaps are too narrow and the levels may belong to the film's cut faces."}, "bulk_crystal": {"method": "The dielectric response of the film's bulk crystal in r²SCAN+rVV10, along the film's normal, at 0 K and in a fixed cell", "program": "our DFT code", "known_error": "Against measurements, the electronic value was 5% too high on average (41 crystals). The static one was a median of 5% off (43), but up to 60% too high where a mode is soft, and over three times too high in rutile.", "pressure_at_this_lattice_GPa": -0.4, "static_permittivity": 37.8, "electronic_permittivity": 5.33}, "structure": {"about": "As relaxed above. The first 108 atoms are the film's.", "cell_in_the_plane_A": [[3.593, 5.081], [-7.185, 5.081]], "symbols": "Zr O O Zr O O Zr O O Zr O O Zr O O Zr O O Zr O O Zr O O Zr O O Zr O O Zr O O Zr O O Zr O O Zr O O Zr O O Zr O O Zr O O Zr O O Zr O O Zr O O Zr O O Zr O O Zr O O Zr O O Zr O O Zr O O Zr O O Zr O O Zr O O Zr O O Zr O O Zr O O Zr O O Zr O O Zr O O Zr O O Si W Si Si W Si Si W Si Si W Si Si W Si Si W Si Si W Si Si W Si Si W Si Si W Si Si W Si Si W Si Si W Si Si W Si Si W Si Si W Si", "positions_A": "-1.83 7.23 38.68; -3.63 8.52 38.97; -3.63 6.10 39.04; -3.63 4.75 37.44; -1.83 5.88 37.19; -5.42 3.39 37.09; -1.83 7.99 35.02; -3.62 9.34 35.32; -3.63 6.84 35.10; -3.63 5.47 33.52; -1.83 6.72 33.34; -5.42 4.20 33.40; -1.83 7.83 31.50; -3.64 8.87 31.55; -3.62 6.34 31.57; -3.63 5.25 29.80; -1.82 6.74 29.75; -5.43 4.20 29.78; -1.82 7.77 27.94; -3.60 8.83 27.93; -3.64 6.29 27.96; -3.64 5.24 26.19; -1.80 6.70 26.17; -5.40 4.15 26.09; -1.84 7.73 24.36; -3.64 8.80 24.31; -3.62 6.24 24.42; -3.59 5.21 22.50; -1.95 6.67 22.58; -5.45 4.16 22.41; -1.79 7.80 20.74; -3.80 8.94 20.84; -3.33 6.42 20.35; -3.95 5.15 18.83; -0.59 7.02 18.24; -1.97 9.01 19.08; -5.42 7.23 38.68; -0.04 3.44 38.97; -0.03 1.02 39.04; -3.63 9.83 37.44; -5.42 5.88 37.19; 1.76 3.39 37.09; 1.76 2.91 35.02; -0.04 4.26 35.32; -0.03 1.76 35.10; -0.04 0.38 33.52; -5.42 6.72 33.34; 1.76 4.21 33.42; 1.76 2.75 31.50; -0.03 3.79 31.54; -0.03 1.26 31.58; -0.04 0.19 29.80; -5.43 6.74 29.75; 1.76 4.20 29.73; 1.77 2.71 27.92; -0.05 3.73 27.91; -0.06 1.19 27.96; -0.02 0.16 26.16; -5.46 6.70 26.16; 1.80 4.17 26.16; 1.76 2.62 24.30; -0.05 3.68 24.52; 0.05 1.18 24.26; 3.40 5.08 22.58; -5.02 6.75 22.44; 1.57 4.10 22.61; -5.42 7.69 20.63; 0.01 3.77 20.34; 0.04 1.34 21.02; -0.03 0.16 19.22; -5.55 6.44 19.09; 2.11 3.83 18.51; -1.83 2.15 38.68; -3.63 3.44 38.97; -0.03 6.10 39.04; -0.04 4.75 37.44; 1.76 5.88 37.19; -1.83 3.39 37.09; -1.83 2.91 35.02; -3.63 4.26 35.32; -0.03 6.84 35.10; -0.03 5.47 33.52; 1.76 6.72 33.34; -1.83 4.21 33.41; -1.83 2.76 31.50; -3.62 3.79 31.55; -0.04 6.34 31.57; -0.03 5.27 29.79; -1.83 1.66 29.76; -1.82 4.20 29.75; -1.84 2.67 27.91; -3.65 3.74 27.99; 0.01 6.27 27.95; -0.04 5.17 26.14; 1.79 6.69 26.10; -1.90 4.15 26.15; -1.83 2.69 24.31; -3.62 3.72 24.17; -0.09 6.26 24.34; -0.10 5.33 22.49; -1.92 1.58 22.51; -1.70 4.09 22.49; -1.81 2.66 20.71; -3.52 3.85 20.70; -0.24 6.36 20.74; 0.18 5.16 18.68; -1.75 1.30 19.22; -1.94 4.44 18.55; 1.27 4.02 6.00; -3.83 7.63 6.96; 0.93 2.36 7.85; 0.27 4.73 8.85; -4.86 8.36 9.88; -0.12 3.10 10.85; -5.26 6.73 11.85; 1.29 4.00 12.81; -3.84 7.62 13.84; 0.93 2.39 14.83; -2.43 8.54 15.70; 2.30 3.25 16.84; -3.22 5.29 6.00; -1.14 3.82 6.96; -3.56 3.63 7.85; -4.22 6.00 8.85; -2.16 4.55 9.88; -4.60 4.37 10.86; -2.57 2.92 11.84; -3.20 5.28 12.83; -1.15 3.84 13.82; -3.59 3.67 14.86; 0.28 4.70 15.72; -1.99 4.40 16.79; -0.53 1.48 6.00; -5.63 5.09 6.96; 2.73 4.90 7.85; -1.53 2.19 8.85; -6.66 5.81 9.89; 1.68 5.64 10.85; -3.46 9.27 11.85; -0.51 1.48 12.83; -5.62 5.10 13.84; 2.69 4.87 14.85; -4.17 5.98 15.81; -6.61 5.78 16.56; -1.43 7.83 6.00; 0.66 6.36 6.96; -1.77 6.17 7.85; -2.43 8.54 8.85; -0.37 7.09 9.89; -2.81 6.90 10.85; -0.77 5.47 11.85; -1.41 7.82 12.84; 0.64 6.36 13.82; -1.80 6.17 14.89; -1.48 2.14 15.68; -0.26 7.01 16.62"}, "notes_on_the_results": {"warnings": ["In the film's middle, bonds have changed by 0.11 Å rms and the spacing by +0.8%. So it is no longer quite the named crystal."]}, "run_times": ["structure search with the learned potential PET-MAD and D3 (156 atoms): 501 s on 16 vCPUs (AMD EPYC).", "r²SCAN+rVV10 relaxation of the stack in our DFT code (156 atoms): 890 s on 32 vCPUs (AMD EPYC).", "r²SCAN+rVV10 gating of the stack with frozen ions in our DFT code, 2 runs (156 atoms): 692 to 750 s each on 16 vCPUs (AMD EPYC).", "r²SCAN+rVV10 dielectric response of the bulk crystal in our DFT code (3 atoms): 14 s on 16 vCPUs (AMD EPYC)."]}